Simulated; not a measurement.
{"formula": "C2H4LiO5P", "space_group": "P2_1/c", "property": "effective masses", "method": {"name": "r²SCAN+rVV10 without spin–orbit coupling or phonons, as the bare bands' conductivity masses, averaged over each edge's carriers at 300 K", "program": "The DFT code and BoltzTraP2 26.3.1"}, "notes": ["A carrier's mass is the harmonic mean over directions.", "The distance to the next band is the least at one k-point, among the states within 0.1 eV of the edge.", "Coordinates of k are in the reciprocal axes of the conventional cell.", "The remaining notes are on the crystal's structure and ground state.", "The gap in r²SCAN+rVV10 is typically 20 to 30% too narrow, by our tests."], "caution": "Some of these results are doubtful; see the notes after them.", "structure": {"cell": {"a": 6.393, "b": 10.513, "c": 7.283, "beta": 94.64}, "sites": [["Li", "4e", 0.0995, 0.1774, 0.4302], ["H", "4e", 0.0904, 0.0968, 0.0838], ["H", "4e", 0.2788, 0.5516, 0.1042], ["H", "4e", 0.3887, 0.7362, 0.6534], ["H", "4e", 0.4063, 0.5925, 0.5286], ["C", "4e", 0.3898, 0.633, 0.6649], ["C", "4e", 0.4347, 0.094, 0.699], ["P", "4e", 0.1369, 0.5848, 0.7383], ["O", "4e", 0.0318, 0.1473, 0.8883], ["O", "4e", 0.1229, 0.0654, 0.2152], ["O", "4e", 0.1305, 0.6124, 0.9406], ["O", "4e", 0.3538, 0.167, 0.5834], ["O", "4e", 0.3822, 0.5269, 0.2106]], "relaxed_in": "r²SCAN+rVV10", "starting_structure": "a measured one from the Crystallography Open Database"}, "values": {"electron_mass_mₑ": 7.0, "electron_masses_by_direction_mₑ": {"at 8° from a": 3.5, "along b": 9.6, "at 8° from the normal to the ab plane": 27}, "electron_density_of_states_mass_mₑ": 8.5, "effective_density_of_conduction_states_at_300_K_per_cm3": 6.2e+20, "conduction_bottom_at": "Γ", "distance_to_the_next_conduction_band_eV": 0.0, "hole_mass_mₑ": 16, "hole_masses_by_direction_mₑ": {"at 2° from the normal to the bc plane": 8.0, "at 2° from c": 23, "along b": 44}, "hole_density_of_states_mass_mₑ": 15, "effective_density_of_valence_states_at_300_K_per_cm3": 1.5e+21, "valence_top_at": "near k = (0.08, 0, 0.23)", "distance_to_the_next_valence_band_eV": 0.0}, "ground_state": {"method": "r²SCAN+rVV10", "program": "dft", "energy_above_hull_meV_per_atom": 110, "magnetic_order": "none"}, "notes_on_the_results": {"notes": ["The conduction band comes within 0.02 eV of its bottom at a point near k = (0.08, 0, 0.23) too."], "on_the_method": {"known_error": "We have no test on bands as narrow as its electrons' and holes', whose masses depend strongly on the functional, and whose real carriers often hop as small polarons."}}, "run_times": {"this_property": ["r²SCAN+rVV10 single point with band energies, 6 runs (52 atoms, 24 k-points): from 8 s (bands at 1 k-point) to 49 s (bands at 320 k-points) on 16 vCPUs (AMD EPYC), summing to 3.1 min.", "BoltzTraP2, band interpolation and Boltzmann transport (52 atoms, 10 bands, 311 irreducible k-points): 6 s on 4 vCPUs (AMD EPYC).", "Together these used 49 vCPU-minutes."]}}